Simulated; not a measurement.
{"formula": "Li2ZnS2", "space_group": "P3m1", "property": "relaxed structure and formation energy", "method": {"name": "r²SCAN", "program": "dft", "known_error": "On compounds other than oxides and halides in our tests, it missed measured formation enthalpies by 0.06 eV per atom and volumes by 1.6% on average. Its competing phases and elements may have used any of our builds. Put on one zero, their energies agreed within 0.13 meV per atom in nine of ten, but about one magnetic run in fifty ended in another state."}, "notes": ["A learned potential took the relaxation's first steps, and DFT finished it. No distortion of lower symmetry was looked for, except any that an order of spins or orbitals brings, so the crystal may be unstable against one.", "The hull is built from a list of measured and predicted phases of these elements, in the same method. Most of those were relaxed by a learned potential and then loosely by DFT, which in a few left the potential's cell as it was.", "A label such as Li1 counts that element's sites, in the structure's order.", "The formation energy is relative to bcc Li, hcp Zn and orthorhombic S₈.", "The gap in r²SCAN is typically 20 to 30% too narrow, by our tests."], "values": {"formation_energy_eV_per_atom": -1.258, "energy_above_hull_meV_per_atom": 42, "cohesive_energy_eV_per_atom": 3.36, "band_gap_eV": 2.77, "gap_is_direct": true, "least_direct_gap_eV": 2.77, "density_g_per_cm3": 2.88, "volume_Å3_per_atom": 16.52, "magnetic_order": "none", "dimensions_of_bonding": 3, "is_polar": true, "nearest_neighbours_Å": {"Li–S": 2.33, "Zn–S": 2.36}, "neighbours": {"Li1": "4 S (3 at 2.33 and 1 at 2.51 Å) and 3 Zn at 2.82 Å [LiS₄ tetrahedron, angles 106 to 113°]", "Li2": "6 S (3 at 2.55 and 3 at 2.98 Å) and 3 Li at 2.91 Å [LiS₆ octahedron, uneven bonds, angles 81 to 99°]", "Zn": "4 S (1 at 2.36 and 3 at 2.38 Å) and 3 Li at 2.82 Å [ZnS₄ tetrahedron]", "S1": "3 Zn at 2.38 Å and 4 Li (1 at 2.51 and 3 at 2.98 Å)", "S2": "6 Li (3 at 2.33 and 3 at 2.55 Å) and 1 Zn at 2.36 Å"}, "shortest_distances_of_other_pairs_Å": {"Zn–Zn": 3.88}, "lowest_mixture_of_other_formulas": [{"formula": "Li2S", "space_group": "Fm-3m", "share_of_atoms": 0.6, "formation_energy_eV_per_atom": -1.511, "structure_is_from": "the Materials Project"}, {"formula": "ZnS", "space_group": "F-43m", "share_of_atoms": 0.4, "formation_energy_eV_per_atom": -0.982, "structure_is_from": "the Materials Project"}], "energy_above_that_mixture_meV_per_atom": 42}, "structure": {"cell": {"a": 3.881, "c": 6.333}, "sites": [["Li", "1a", 0, 0, 0], ["Li", "1b", "1/3", "2/3", 0.2938], ["Zn", "1c", "2/3", "1/3", 0.7289], ["S", "1a", 0, 0, 0.6033], ["S", "1c", "2/3", "1/3", 0.1011]], "relaxed_in": "r²SCAN", "before_relaxation": {"source": "a calculated one, made by putting other elements into a structure from the Materials Project or the Crystallography Open Database and relaxing it with the learned potential PET-OMat", "space_group": "P3m1", "cell": {"a": 3.904, "c": 6.375}, "sites": [["Li", "1a", 0, 0, 0], ["Li", "1b", "1/3", "2/3", 0.2913], ["Zn", "1c", "2/3", "1/3", 0.7311], ["S", "1a", 0, 0, 0.6034], ["S", "1c", "2/3", "1/3", 0.1045]]}}, "notes_on_the_results": {"notes": ["Through its 4 S, Li1 shares edges with 3 Li and 3 Zn, and corners with 12 Li (Li–S–Li 113 to 167°). Through its 6 S, Li2 shares edges with 9 Li and 3 Zn, and corners with 6 Li (Li–S–Li 131 to 167°) and 6 Zn. Through its 4 S, Zn shares edges with 6 Li, and corners with 6 Li and 6 Zn (Zn–S–Zn 109°).", "The strongest bonds, judged by their lengths, form layers, but the longer bonds between those, of which the shortest is Li–S at 2.98 Å, add up to enough for the network to count as three-dimensional. They wouldn't if all were about 0.1 Å longer, so calling it three-dimensional says little about how firmly the layers hold.", "Another structure of this formula, one built by analogy with a form of Na₂ZnS₂, in space group Ibam, lies 61 meV per atom above the crystal.", "No moments survive from a start with parallel spins.", "The band gap is direct, at Γ."]}, "run_times": {"relaxation_and_ground_state": ["The learned potential PET-MAD, first guess at the structure, which DFT may not use (5 atoms): 24 s on 4 vCPUs (Intel Xeon).", "r²SCAN single point (5 atoms, 144 k-points, spin-polarised): 4 s on 4 vCPUs (AMD EPYC 9R45).", "r²SCAN relaxation, 2 runs (5 atoms): 5 s (144 k-points, 6 steps) and 8 s (576 k-points, 4 steps) on 4 vCPUs.", "r²SCAN single point with band energies, 2 runs (5 atoms, 144 k-points): 4 s (bands at 99 k-points) and 5 s (bands at 3 k-points) on 4 vCPUs.", "Together these used 3.3 vCPU-minutes."]}}